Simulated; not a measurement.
{"formula": "SrCu2Ga", "space_group": "P6_3/mmc", "property": "electric field gradients and quadrupole couplings", "method": {"name": "r²SCAN", "program": "dft", "known_error": "In our tests on 74 crystals, 83 quadrupole couplings of various elements lay typically 10% from the measured ones, and within 25% four times in five, though small ones can be far off."}, "notes": ["The gradients are for atoms at rest. Vzz is the tensor's principal value of largest size. A coupling is the size of eQVzz/h, for the isotope's tabulated quadrupole moment Q (Stone, IAEA, INDC(NDS)-0833, 2021)."], "caution": "Some of these results are doubtful; see the notes after them.", "values": {"sites": {"Sr": {"Vzz_1e21_V_per_m2": -7.56, "asymmetry": 0.0, "isotope": "87Sr", "quadrupole_coupling_size_MHz": 55.8, "highest_NQR_line_MHz": 9.29}, "Cu": {"Vzz_1e21_V_per_m2": 6.4, "asymmetry": 0.0, "Vzz_axis": "along c", "isotope": "63Cu", "quadrupole_coupling_size_MHz": 34.1, "highest_NQR_line_MHz": 17.0}, "Ga": {"Vzz_1e21_V_per_m2": 9.42, "asymmetry": 0.0, "isotope": "69Ga", "quadrupole_coupling_size_MHz": 39.0, "highest_NQR_line_MHz": 19.5}}}, "structure": {"cell": {"a": 4.237, "c": 10.663}, "sites": [["Sr", "2c", "1/3", "2/3", 0.25], ["Cu", "4f", "1/3", "2/3", 0.5324], ["Ga", "2a", 0, 0, 0]], "relaxed_in": "r²SCAN", "starting_structure": "a calculated one from the Alexandria database"}, "ground_state": {"method": "r²SCAN", "program": "dft", "energy_above_hull_meV_per_atom": 0, "magnetic_order": "none"}, "notes_on_the_results": {"notes": ["By Löwdin's projections, Cu's d orbitals hold 9.74 electrons, and dxy + dx²−y² − (dxz + dyz)/2 − dz² is −0.05, with z along the axis of Vzz. These counts move charge from anions to cations, so they compare only between sites with like neighbours, and to about 0.03 electron. A positive imbalance makes Vzz more positive, but uneven p orbitals, which aren't counted, often outweigh it.", "At Sr and Ga, a coarser mesh of k-points may change the gradient by up to a quarter, or by 0.04 × 10²¹ V/m² where it is small."]}, "run_times": {"this_property": ["r²SCAN single point with electric field gradients (8 atoms, 2,888 k-points): 16 s on 16 vCPUs (AMD EPYC).", "r²SCAN single point with electric field gradients (8 atoms, 1,350 k-points): 23 s on 4 vCPUs (AMD EPYC).", "r²SCAN single point (8 atoms, 720 k-points): 26 s on 4 vCPUs (AMD EPYC).", "Together these used 7.5 vCPU-minutes."]}}